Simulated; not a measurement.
{"step": "Al(CH3)2Cl* → Al(CH3)2* + Cl*", "covered_by": "C*, 12 in the cell, or 8.6 a nm²", "face": "Al₃Ta(110)", "about": "Part of a network of reactions for the thermal atomic layer deposition of Al3Ta on itself. The slab was cut from the crystal at rev-vdW-DF2's lattice (a = 3.846, c = 8.550 Å), and is 8.1 Å thick, with its lowest 57% of atoms held and Al outermost. In rev-vdW-DF2 it had the lowest surface energy of 23 endings of 9 low-index faces that aren't polar, each in its smallest cell, at chemical potentials midway between those of the film's equilibria with its two neighbouring solids. In rev-vdW-DF2's tests of this slab with Cl, CO and an adatom, a finer k-mesh than the energies' moved an energy of adsorption by up to 0.01 eV (0.7%), a wider cell (where the site was the same) by 0.01 eV (0.6%), and more held layers by 0.04 eV (2.3%), where the percentages are of those energies' mean size.", "method": "Plane-wave PAW DFT in our DFT code. rev-vdW-DF2 made the structures and vibrations, from starts that learned potentials proposed, and r²SCAN+rVV10, optB88-vdW and RPBE are single points on those structures. optB88-vdW is close kin to rev-vdW-DF2, so their agreement shows little. RPBE has no dispersion, so it binds large fragments too weakly, to the slab and to each other. A star marks what is adsorbed. Energies are electronic, with no zero-point energy unless they say so. PET-MAD ran with D3 dispersion. The slab is Al66Ta18, with its lowest 48 atoms held, in a cell of 1.40 nm² by 27.5 Å, with a dipole correction. Its k-mesh is 2×2 shifted for structures and 3×3 for energies, which are extrapolated from a Gaussian smearing of 0.2 eV. Each energy had a search for lower electronic states. rev-vdW-DF2's also tested for a magnet, and the other methods have spin only where it found one. In a bond or a structure the slab's atoms are marked (s) and the layer's (l), and z is from the slab's highest atom under the layer alone. Atoms count as bonded within 1.22 times the sum of their covalent radii plus 0.1 Å, and hollows of different stacking aren't told apart. Wavenumbers are with the slab held still, so by the reduced mass the stretch of a bond to one of its atoms is too low, by up to about half where that atom is much the lighter. The layer is held still too, so the stretch of a heavy atom's bond to one of its light atoms can be several times too low. The layer's copies are spectators, and whatever the equation names is added to them. Every structure has that same count, which stay whole on the slab but are arranged anew, and its energy is taken against the layer alone, as its own search arranged it, which needn't be the lowest way. What is added can squeeze the spectators into the rest of a small cell, which can cost more than on a wide face at this coverage. Only a metal atom that is added, bare or in a complex, may bond to spectators, and not if one of its ligands is their like. Any other bond to one counts as another species, and so as another step. Whether such a layer would form, or last at a process's temperature, isn't tested here. Each reactant and product is at its lowest found, in a cell of its own with the whole layer. But Al(CH3)2Cl* was sought by landing the free molecule, so a lower form may lie behind a barrier. A path may pass through such a form, and the values still count from the given one.", "the_layer_alone_in_rev-vdW-DF2": {"copies_by_their_bonds": {"C to 4 Al and 1 Ta": 6, "C to 3 Al and 1 Ta": 3, "C to 4 Al and 2 Ta": 1, "C to 5 Al and 2 Ta": 1, "C to 5 Al and 1 Ta": 1}, "copies_under_a_slab_atom": 8, "it_rebuilds_the_face": "It moves atoms of the slab by up to about 1.7 Å."}, "search": "The learned potential PET-MAD began 18 scans and 40 guesses with the bonds half made, tried tops in 64 further arrangements of the spectators, and refined the lowest. A further search put DFT's top on the clean face among the spectators. Another search began from a low pose of Al(CH3)2Cl* that DFT had relaxed. DFT tried only the lowest few paths, and a lower one may exist. Moves between sites, of the spectators too, are taken to be faster than the step.", "known_errors": ["Against 15 barriers of small molecules on Ru, Rh, Ir and NiAl, derived from measurements (three are those of functionals that match molecular beams, one of them RPBE), the mean absolute error was 0.41 eV (46% of the mean size) in rev-vdW-DF2, 0.50 (55%) in r²SCAN+rVV10, 0.35 (39%) in optB88-vdW and 0.16 (18%) in RPBE. On average rev-vdW-DF2 put the 7 from the gas 0.56 eV (77%) too low, the 5 splittings on the surface 0.29 eV (31%) too low and the 3 recombinations 0.28 eV (22%) too high. In rev-vdW-DF2, 29 differences between them of over 0.2 eV (0.87 on average) were 58% off, and 86% had the right sign. So rev-vdW-DF2 missed our pass mark (0.2 eV and 25%, with differences under 50% off and 85% right in sign). RPBE met it. Trends between faces are barely tested. No measured case had a halogen, a precursor or a large ligand, or was on Mo or a silicide.", "In all 26 whole reactions that were checked against tabulated enthalpies (of metal halides, carbonyls and RuO₄), all four methods put the way from the gaseous precursor to the film too far uphill, by a mean 1.6 to 1.9 eV a molecule (47% to 57% of the mean size). Their spread doesn't show this error, and how it's shared among the steps is unknown.", "That check is of clean faces. Among spectators only two values were checked, water's binding among O on Ru and CO's barrier to burning among O on Rh (with 0.44 of a layer, against the measured 0.5), and the mean absolute error was 0.18 eV (20% of the mean size) in rev-vdW-DF2, 0.33 (37%) in r²SCAN+rVV10, 0.18 (21%) in optB88-vdW and 0.27 (30%) in RPBE. These are too few for a pass.", "A lower arrangement may exist. A fragment that is no step's reactant has seldom had such a start.", "Of 161 random states and tops on covered faces, a search twice as long from another seed found one lower by over 0.1 eV for 29 (18%), by 1.12 eV at most, and only a higher one for 25. It found one for 1 of the 2 that had none.", "In 14 random cases with no spin in the narrower cells, VASP's r²SCAN+rVV10 gave the saddles' heights over their two ends within 0.008 eV of this program's on average (1.0% of their mean size), and 0.04 eV at worst."], "outcome": "The top is a saddle that was converged on DFT's forces, with a negative curvature along its mode. DFT relaxations from its two sides gave the structures before and after it. Those could stop at 0.05 eV/Å, so either may be a shelf and no true minimum.", "top_above_the_reactants_eV": {"covered": {"rev-vdW-DF2": 0.45, "r²SCAN+rVV10": 0.56, "optB88-vdW": 0.5, "RPBE": 0.5, "range": "0.11 eV, 22% of their mean size (0.11 eV without RPBE)"}, "clean": {"r²SCAN+rVV10": 0.62, "optB88-vdW": 0.59, "RPBE": 0.52}}, "top_above_the_free_molecule_eV": {"covered": {"rev-vdW-DF2": -2.48, "r²SCAN+rVV10": -2.92, "optB88-vdW": -2.52, "RPBE": -1.71, "range": "1.21 eV, 50% of their mean size (0.44 eV without RPBE)", "signs": "agree"}, "clean": {"r²SCAN+rVV10": -1.07, "optB88-vdW": -0.89, "RPBE": -0.11}}, "top_above_the_products_eV": {"covered": {"rev-vdW-DF2": 1.11, "r²SCAN+rVV10": 1.16, "optB88-vdW": 1.07, "RPBE": 0.96, "range": "0.20 eV, 19% of their mean size (0.09 eV without RPBE)"}, "clean": {"r²SCAN+rVV10": 0.08, "optB88-vdW": 0.18, "RPBE": 0.2}}, "reaction_energy_eV": {"covered": {"rev-vdW-DF2": -0.66, "r²SCAN+rVV10": -0.6, "optB88-vdW": -0.57, "RPBE": -0.45, "range": "0.21 eV, 37% of their mean size (0.09 eV without RPBE)", "signs": "agree"}, "clean": {"rev-vdW-DF2": 0.43, "r²SCAN+rVV10": 0.54, "optB88-vdW": 0.41, "RPBE": 0.31}}, "rise_of_the_top_from_the_clean_face_eV": {"r²SCAN+rVV10": -1.85, "optB88-vdW": -1.63, "RPBE": -1.6, "signs": "agree"}, "entrance": "PET-MAD pressed the molecule through the layer onto the slab and lifted it off in several ways, and DFT relaxed only the highest point of the lowest one or two, with the height of its centre held and springs that keep its bonds from stretching far, which can raise it. A point whose layer then moved by over 0.8 Å is passed over, so the easiest way in may be lower. It lay 3.3 Å from the slab, and at -0.95 eV against the free molecule in rev-vdW-DF2. So no clear barrier over the gas was seen, but the potential may hide one further in.", "rates": {"about": "By transition-state theory, at kT/h over the highest in free energy of the top and the two sides, with no tunnelling, diffusion or count of equivalent paths. Where two fragments meet, a constant is per site, and is to be multiplied by both coverages. The adsorbate's atoms vibrate harmonically on a rigid slab, with imaginary modes and those under 50 cm⁻¹ raised to that, which understates the entropy of what is loosely bound. They leave out the layer's own vibrations and the entropy of its arrangements.", "°C": [200, 300, 400], "forward": {"rev-vdW-DF2_zero_point_change_to_the_top_eV": -0.02, "rev-vdW-DF2_prefactor_over_the_top_at_300_°C_per_s": "8.2e+12", "log10_rate_constant_per_s": {"rev-vdW-DF2": [8.3, 9.1, 9.7], "r²SCAN+rVV10": [7.1, 8.2, 8.9], "optB88-vdW": [7.8, 8.7, 9.4], "RPBE": [7.8, 8.7, 9.4], "range": [1.2, 0.9, 0.8], "range_without_RPBE": [1.2, 0.9, 0.8]}}, "backward": {"rev-vdW-DF2_zero_point_change_to_the_top_eV": -0.03, "rev-vdW-DF2_prefactor_over_the_top_at_300_°C_per_s": "1.7e+13", "log10_rate_constant_per_s": {"rev-vdW-DF2": [1.6, 3.7, 5.2], "r²SCAN+rVV10": [1.1, 3.3, 4.8], "optB88-vdW": [2.1, 4.1, 5.5], "RPBE": [3.3, 5.1, 6.3], "range": [2.2, 1.8, 1.5], "range_without_RPBE": [1.0, 0.8, 0.7]}}, "from_the_gas": {"about": "Of an ideal gas that is trapped at every collision, and then either leaves or takes this step, on 15 sites a nm². It assumes a free way to where the path begins, which may be a ready hole in the layer, so the real chance may be orders of magnitude lower.", "collisions_per_site_and_s_at_10_Pa": [8400.0, 7600.0, 7000.0], "log10_chance_per_collision_if_the_way_in_is_free": {"rev-vdW-DF2": [0.0, 0.0, 0.0], "r²SCAN+rVV10": [0.0, 0.0, 0.0], "optB88-vdW": [0.0, 0.0, 0.0], "RPBE": [0.0, 0.0, 0.0], "range": [0.0, 0.0, 0.0], "range_without_RPBE": [0.0, 0.0, 0.0]}}}, "in_rev-vdW-DF2": {"apart": {"Al(CH3)2Cl*": "Al to 2 Al; C to 1 Al; Cl to 1 Al; Al to a spectator's C", "Al(CH3)2*": "Al to 4 Al; C to 1 Al; Al to a spectator's C (×2)", "Cl*": "Cl to 2 Al"}, "along_the_path": {"before": {"eV_against_the_top_on_the_structures_mesh": -0.45, "parting_Al1–Cl10_Å": 2.31, "bonded": "Al to 2 Al; C to 1 Al; Cl to 1 Al; Al to a spectator's C"}, "top": {"eV_against_the_top_on_the_structures_mesh": 0.0, "parting_Al1–Cl10_Å": 3.09, "bonded": "Al to 3 Al; C to 1 Al; Cl to 2 Al; Al to a spectator's C"}, "after": {"eV_against_the_top_on_the_structures_mesh": -0.82, "parting_Al1–Cl10_Å": 4.04, "bonded": "Al to 5 Al and 1 Ta; C to 1 Al; Cl to 2 Al; Al to a spectator's C"}}, "at_the_top": {"bonds_to_the_slab_Å": {"Al1–Al(s)": [2.56, 2.96, 3.17], "C6–Al(s)": [2.12], "Cl10–Al(s)": [2.34, 2.56]}, "own_bonds_Å": {"Al1–C2": 1.95, "Al1–C6": 2.2}, "bader_charge_e": "not given, as its basins were doubtful", "work_function_eV": {"the_layer_alone": 4.21, "with_it": 4.04}, "wavenumbers_cm-1": "95i 81 91 93 109 126 144 167 197 231 261 309 421 525 623 662 668 679 1179 1218 1373 1387 1391 1397 2858 2934 2934 2997 3010 3024", "to_the_nearest_spectators_Å": ["Al1–C(l) 1.93", "Cl10–C(l) 3.29", "H7–C(l) 3.31"], "structure_Å": "Al1 0.00 0.00 0.81; C2 -1.12 -0.72 2.24; H3 -0.69 -0.44 3.22; H4 -1.16 -1.82 2.20; H5 -2.15 -0.33 2.18; C6 1.28 1.56 1.68; H7 1.88 2.48 1.53; H8 1.83 0.97 2.42; H9 0.37 1.98 2.16; Cl10 2.16 -2.14 1.39; Al(s) 1.82 1.37 -0.37; Al(s) -1.16 2.03 -1.00; Al(s) 1.17 -2.34 -0.97; Al(s) 3.84 -1.32 -0.01; C(l) 0.83 -0.41 -0.88; C(l) 3.22 -2.33 -1.72; C(l) 3.72 3.99 -0.77"}}, "notes": ["On the clean face, the saddle's mode hardly changes the reacting Al–Cl distance, so it's mainly another motion, such as a turn, a slide or an approach to the slab.", "Past the top further bonds part, to give Al(CH3)* + CH3* + Cl*, so the path doesn't end at the equation's products."], "doubts": ["Some of these results are doubtful; see the notes after them."], "notes_on_the_results": {"doubts": ["Al(CH3)2Cl*, with the layer, moves an atom of the slab by about 1.42 Å, so it doesn't simply lie on the face as that was cut.", "In rev-vdW-DF2 1 of 5 starts of Al(CH3)2Cl* didn't stay as they were. The lowest of those became Al(CH3)* + CH3* + Cl*, 0.17 eV below the given state, which may be short-lived.", "On PET-MAD 37 of 112 starts of Al(CH3)2Cl* broke up, so it may split where it reaches the slab, as most of those starts put it in a ready hole in the layer. Its state is only the lowest that stayed whole.", "Al(CH3)2*, with the layer, moves an atom of the slab by about 1.36 Å, so it doesn't simply lie on the face as that was cut.", "Cl*, with the layer, moves an atom of the slab by about 1.62 Å, so it doesn't simply lie on the face as that was cut.", "The top, with the layer, moves an atom of the slab by about 1.4 Å, so it doesn't simply lie on the face as that was cut."]}, "run_times": ["a search for a fragment's layers with the learned potential PET-MAD (102 atoms): 2,537 s on 16 vCPUs (AMD EPYC).", "anneals by molecular dynamics, and relaxations with a learned potential, and not DFT (96 atoms): 113 s on one shared H100.", "relaxations with a learned potential, and not DFT (96 atoms): 2 s on one shared H100.", "rev-vdW-DF2 relaxation of a slab in our DFT code, 5 runs (96 atoms): 108 to 144 s each on 16 vCPUs (AMD EPYC, Intel Xeon).", "rev-vdW-DF2 single point on a slab in our DFT code, with a search for lower electronic states, 4 runs (96 to 106 atoms): 50 to 441 s each on 16 vCPUs (AMD EPYC, Intel Xeon).", "a search for a fragment's poses with the learned potential PET-MAD (94 atoms): 876 s on 16 vCPUs (AMD EPYC).", "a search for a step's saddles with the learned potential PET-MAD, 4 runs (94 to 106 atoms): 914 to 4,184 s each on 16 vCPUs (AMD EPYC, Intel Xeon).", "a search for a fragment's poses among spectators with the learned potential PET-MAD (106 atoms): 1,008 s on 16 vCPUs (AMD EPYC).", "rev-vdW-DF2 search for a saddle and its ends in our DFT code, with the learned potential PET-MAD choosing the steps, 4 runs (106 atoms): 222 to 1,395 s each on 16 vCPUs (AMD EPYC, Intel Xeon).", "r²SCAN+rVV10 single point on a slab in our DFT code, with a search for lower electronic states, 2 runs (96 to 106 atoms): 278 to 356 s each on 16 vCPUs (Intel Xeon).", "optB88-vdW single point on a slab in our DFT code, with a search for lower electronic states, 2 runs (96 to 106 atoms): 126 to 151 s each on 16 vCPUs (Intel Xeon).", "RPBE single point on a slab in our DFT code, with a search for lower electronic states, 2 runs (96 to 106 atoms): 60 to 101 s each on 16 vCPUs (AMD EPYC, Intel Xeon).", "rev-vdW-DF2 force constants of an adsorbate by finite differences in our DFT code, 2 runs (106 atoms): 491 to 582 s each on 16 vCPUs (AMD EPYC)."]}